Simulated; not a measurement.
{"property": "formation energy and charge levels of a defect in a 2D semiconductor or insulator", "host": "monolayer MoTe₂ (2H)", "formula": "MoTe2", "defect": "an interstitial of Pd inside the layer", "symbol": "Pd_i", "series": ["Interstitials in monolayer MoTe₂, with what is put in changing", "Monolayers with Pd as an interstitial, with the host changing"], "method": "Plane-wave PAW DFT in our DFT code, on a free-standing monolayer that repeats only in its plane, with no symmetry and no vibrations. r²SCAN+rVV10 made 106 rough relaxations in a cell of 36 sites at one k-point, from different sites, remade bonds, random moves and net spins, and from the lowest neutral shapes among 120 relaxations in the learned potential PET-MAD and in another. r²SCAN+rVV10 relaxed the lowest few at each charge in the main cell of 108 sites at Γ, and HSE06, which has no dispersion here, relaxed the lowest few of those, and each charge's shape at the next. r²SCAN+rVV10 also tried HSE06's lowest. rev-vdW-DF2 relaxed only r²SCAN+rVV10's lowest, or failing that HSE06's. Each of these three functionals has its own lattice, which is held. Forces were brought under 0.025 eV/Å. The charges from −2 to +2 were tried. The screened hybrid is a single point on HSE06's structure. It is r²SCAN with a share of exact exchange that follows the sheet's calculated screening, from 5% at short range to 100% at long range. Spin–orbit coupling is only in the values that name it, which are single points with any moment along the normal. Each listed charge's lowest state in the main cell was tested by our DFT code's search for lower electronic states. A charged cell is corrected to a lone defect by our own form of the dielectric-slab correction (after Komsa and others, Phys. Rev. X 4, 031044), with r²SCAN+rVV10's static polarisabilities and the far atoms' potentials. VASP 6.6.1 repeated r²SCAN+rVV10's structures as single points.", "lab_check_and_known_error": "This kind missed its lab check for levels, sites and ionisation energies, and passed it for the type of doping. The levels were measured by tunnelling in Mo and W dichalcogenides on substrates, while these sheets are free, and are themselves uncertain by 0.1 to 0.35 eV. With spin–orbit shifts added, HSE06's one-electron levels missed 21 measured depths by 0.30 eV on average (14% of the gap, against a mark of 10%), mostly by being shallower, and ordered 87% of clearly different pairs rightly. Its charge transition levels missed 12 by 0.29 eV (15%), the screened hybrid's by 0.27 (14%), and both ordered only 55% rightly. HSE06 had the measured type of doping in 24 of 26 cases, and the site, shape or spin in 10 of 14, some of them measured on thicker crystals, and two hosts' ionisation energies missed by 3% on average. Before doubtful measurements were set aside those were 25 of 29, 10 of 15 and, for three hosts, 6%. No formation energy was checked against a measurement. In r²SCAN+rVV10, and mostly in Mo and W dichalcogenides, a cell about twice as large moved formation energies and levels by 0.02 eV on average (under 1% of the mean energy or gap), though a shallow carrier's can move by 0.2. In that functional VASP repeated 49 formation energies to 0.02 eV on average (0.7% of their mean size), and 99 levels to under 0.01 eV (0.3% of the gap). In 59 cases from across this kind, a search with three times the starts found an HSE06 state that was over 0.1 eV lower (4% of a typical gap) at 10 of 195 charges, by up to 0.85 eV, though at none in a Mo or W dichalcogenide.", "definitions": "A defect counts as named while its guests stay near their sites and no other atom leaves its own by most of a bond. Other defects of the same atoms, such as swaps, weren't searched in full. Charge transition levels are thermodynamic, between the lowest shapes and spins found at each charge, and include the weakly screened energy of charging a sheet in vacuum. Of the band gaps, only the screened hybrid's and G₀W₀'s have that energy too, so a level just beyond another method's edge (a negative depth) can be inside a free sheet's gap. The screened hybrid's depths can be a few tenths of an eV too large, as its gap is mostly wider than G₀W₀'s and lacks spin–orbit coupling. A substrate or a dielectric would narrow the gap, and make donors and acceptors shallower. A carrier spreads over the cell if its mean weight on the outer half of the atoms is over 60% of that on all. A charge that is only such a carrier isn't counted, and a method that doesn't hold a charge has no value for its levels. A defect that is positive at mid-gap acts as a donor, and one that is negative as an acceptor, while a neutral one may still be a deep trap. There two charges are given where a level lies within 0.1 eV, and a neutral defect's spread carrier counts as given up. The screening length is 2π times the in-plane polarisability. One-electron levels are Kohn–Sham eigenvalues above that method's valence band, aligned by the far atoms with no charge correction. They're among the ten bands on either side of the last filled one, less those that spread over the cell. Without spin or spin–orbit coupling each holds two electrons. HSE06's solid reservoirs have r²SCAN+rVV10's cells, which are scaled to its own minimum unless they hold layers, chains or molecules. In a limit that is rich in one of the host's elements, the monolayer sets the other's, and no further compound is considered. A method in which the monolayer is unstable against its elements has no such limits. Heights count from the bent sheet, and nearest atoms are in Å from the defect's middle, with z along the normal. Moments are Hirshfeld's. A small v is a vacancy.", "notes": ["HSE06 suits metals poorly, so its formation energies that rest on metallic Pd are less sure, though the levels don't rest on that. In HSE06, r²SCAN+rVV10 and rev-vdW-DF2 that metal has a cohesion of about 3.0, 4.4 and 4.0 eV an atom.", "In HSE06 and r²SCAN+rVV10 neutral Pd_i is metastable, since the same atoms are lower as another defect, which is described at the end. No barrier between them was calculated, and no other neutral value is of that form.", "Pd_i(+2) has another spin within 0.05 eV in HSE06, so its spin is undecided.", "Pd_i(0) is counted, in r²SCAN+rVV10 and the runs that start from it, with another shape. There: One Pd lies 0.77 Å from the sheet's middle plane, in a hollow, with 3 Mo at 2.48 Å and 6 Te at 2.57 (×3) and 3.18 (×3) Å. The sheet bends by 0.2 Å across the cell.", "Pd_i(0) has opposed moments in HSE06, which favours them, so it may be a broken-symmetry stand-in for the true spin state. Its largest moment is 0.8 μB there, and 0.0 in r²SCAN+rVV10.", "Pd_i(-1) has opposed moments in HSE06, which favours them, so it may be a broken-symmetry stand-in for the true spin state. Its largest moment is 0.8 μB there, and 0.5 in r²SCAN+rVV10.", "Pd_i(-2) has another spin within 0.05 eV in HSE06, so its spin is undecided.", "Pd_i(-2) has opposed moments in HSE06, which favours them, so it may be a broken-symmetry stand-in for the true spin state. Its largest moment is 0.7 μB there, and 0.5 in r²SCAN+rVV10."], "host_values": {"lattice_constants_Å": {"HSE06": [3.512], "r²SCAN+rVV10": [3.54], "rev-vdW-DF2": [3.538]}, "bonds_in_HSE06_Å": {"Mo–Te": [2.7]}, "band_gap_eV": {"HSE06": 1.57, "screened hybrid": 1.9, "r²SCAN+rVV10": 1.17, "rev-vdW-DF2": 1.11, "r²SCAN+rVV10 with spin–orbit coupling": 1.04, "G₀W₀ from r²SCAN, on HSE06's structure": 1.67}, "valence_band_from_the_vacuum_eV": {"HSE06": -5.22, "screened hybrid": -5.4, "r²SCAN+rVV10": -5.08, "rev-vdW-DF2": -5.08, "r²SCAN+rVV10 with spin–orbit coupling": -4.95}, "static_screening_length_in_r²SCAN+rVV10_Å": 67.6, "carriers_trapped_by_the_perfect_sheet": {"about": "In the same cells and methods, the sheet with no defect was searched for a pair of holes or of electrons that traps itself, from joined atoms and broken bonds, and in HSE06 for a single carrier, from a few distortions. A positive depth means that they are lower trapped than in the band, and a negative one that the state is metastable. No barrier to trapping was calculated, and none of this was checked against a measurement.", "states": [{"carriers": "an electron", "structure_in_HSE06": "No bond is made or broken. The largest moment is 0.78 μB, on Mo.", "transition": "(0/-1)", "below_the_conduction_band_eV": {"HSE06": -0.06, "screened hybrid": 0.02}}, {"carriers": "two electrons", "structure_in_HSE06": "No bond is made or broken. The largest moment is 0.80 μB, on Mo.", "transition": "(0/-2)", "below_the_conduction_band_eV": {"HSE06": -0.33, "screened hybrid": -0.24}}]}, "formation_energy_eV_per_formula_unit": {"HSE06": -1.0, "r²SCAN+rVV10": -0.66, "rev-vdW-DF2": -0.53}}, "formation_energy_when_neutral_eV": {"caution": "Some of these results are doubtful; see the notes after them.", "from fcc Pd": {"HSE06": 1.85, "r²SCAN+rVV10": 2.0, "rev-vdW-DF2": 1.93, "r²SCAN+rVV10 in VASP": 2.01}, "notes_on_the_results": {"caution": ["At the charge 0, r²SCAN+rVV10 has another shape or spin than HSE06, and rev-vdW-DF2 starts from that. At the charge 0 the same atoms were 0.8 eV lower as another defect, in HSE06, which isn't counted."]}}, "energy_released_as_the_free_neutral_atom_joins_the_sheet_eV": {"HSE06": 1.1, "r²SCAN+rVV10": 2.43, "rev-vdW-DF2": 2.09}, "charge_with_the_Fermi_level_at_mid_gap": {"HSE06": "0", "screened hybrid": "0", "r²SCAN+rVV10": "0", "rev-vdW-DF2": "0"}, "charges_stable_within_the_gap": {"HSE06": [1, 0, -1], "screened hybrid": [1, 0, -1]}, "charge_transition_levels": [{"transition": "(+2/+1)", "from_the_vacuum_eV": {"HSE06": -5.42, "screened hybrid": -5.41, "r²SCAN+rVV10": -5.47, "rev-vdW-DF2": -5.54, "r²SCAN+rVV10 with spin–orbit coupling": -5.45, "r²SCAN+rVV10 in VASP": -5.47}, "above_the_valence_band_eV": {"HSE06": -0.2, "screened hybrid": -0.01, "r²SCAN+rVV10": -0.39, "rev-vdW-DF2": -0.46, "r²SCAN+rVV10 with spin–orbit coupling": -0.5}, "below_the_conduction_band_eV": {"HSE06": 1.77, "screened hybrid": 1.91, "r²SCAN+rVV10": 1.57, "rev-vdW-DF2": 1.57, "r²SCAN+rVV10 with spin–orbit coupling": 1.54}}, {"transition": "(+1/0)", "caution": "Some of these results are doubtful; see the notes after them.", "from_the_vacuum_eV": {"HSE06": -4.89, "screened hybrid": -4.82, "r²SCAN+rVV10": -5.0, "rev-vdW-DF2": -5.12, "r²SCAN+rVV10 with spin–orbit coupling": -4.96, "r²SCAN+rVV10 in VASP": -5.01}, "above_the_valence_band_eV": {"HSE06": 0.32, "screened hybrid": 0.58, "r²SCAN+rVV10": 0.08, "rev-vdW-DF2": -0.04, "r²SCAN+rVV10 with spin–orbit coupling": -0.01}, "below_the_conduction_band_eV": {"HSE06": 1.24, "screened hybrid": 1.33, "r²SCAN+rVV10": 1.1, "rev-vdW-DF2": 1.14, "r²SCAN+rVV10 with spin–orbit coupling": 1.05}, "notes_on_the_results": {"caution": ["At the charge 0, r²SCAN+rVV10 has another shape or spin than HSE06, and rev-vdW-DF2 starts from that. At the charge 0 the same atoms were 0.8 eV lower as another defect, in HSE06, which isn't counted."]}}, {"transition": "(0/-1)", "caution": "Some of these results are doubtful; see the notes after them.", "from_the_vacuum_eV": {"HSE06": -4.11, "screened hybrid": -4.14, "r²SCAN+rVV10": -4.05, "rev-vdW-DF2": -4.04, "r²SCAN+rVV10 with spin–orbit coupling": -4.05, "r²SCAN+rVV10 in VASP": -4.03}, "above_the_valence_band_eV": {"HSE06": 1.11, "screened hybrid": 1.26, "r²SCAN+rVV10": 1.02, "rev-vdW-DF2": 1.04, "r²SCAN+rVV10 with spin–orbit coupling": 0.89}, "below_the_conduction_band_eV": {"HSE06": 0.46, "screened hybrid": 0.64, "r²SCAN+rVV10": 0.15, "rev-vdW-DF2": 0.07, "r²SCAN+rVV10 with spin–orbit coupling": 0.14}, "notes_on_the_results": {"caution": ["At the charge 0, r²SCAN+rVV10 has another shape or spin than HSE06, and rev-vdW-DF2 starts from that. At the charge 0 the same atoms were 0.8 eV lower as another defect, in HSE06, which isn't counted."]}}, {"transition": "(-1/-2)", "from_the_vacuum_eV": {"HSE06": -3.5, "screened hybrid": -3.44, "r²SCAN+rVV10": -3.49, "rev-vdW-DF2": -3.46, "r²SCAN+rVV10 with spin–orbit coupling": -3.47, "r²SCAN+rVV10 in VASP": -3.51}, "above_the_valence_band_eV": {"HSE06": 1.72, "screened hybrid": 1.96, "r²SCAN+rVV10": 1.59, "rev-vdW-DF2": 1.62, "r²SCAN+rVV10 with spin–orbit coupling": 1.48}, "below_the_conduction_band_eV": {"HSE06": -0.15, "screened hybrid": -0.06, "r²SCAN+rVV10": -0.42, "rev-vdW-DF2": -0.51, "r²SCAN+rVV10 with spin–orbit coupling": -0.44}, "notes_on_the_results": {"caution": ["In HSE06 and the screened hybrid the perfect sheet's own level for trapped electrons is deeper than this one or within 0.2 eV of it, so in this step the defect holds them little better, if at all."]}}], "agreement_of_the_methods": "HSE06, r²SCAN+rVV10 and rev-vdW-DF2 agree on the sign of the formation energy from the elements, and span 0.15 eV, or 7% of the largest. HSE06, screened hybrid, r²SCAN+rVV10 and rev-vdW-DF2 agree on its charge at mid-gap. From the vacuum, the 4 functionals' (+2/+1) levels span 0.13 eV, or 8% of HSE06's gap. From the vacuum, the 4 functionals' (+1/0) levels span 0.30 eV, or 19% of HSE06's gap. From the vacuum, the 4 functionals' (0/-1) levels span 0.10 eV, or 6% of HSE06's gap. From the vacuum, the 4 functionals' (-1/-2) levels span 0.06 eV, or 4% of HSE06's gap.", "states": [{"charge": 2, "method": "HSE06", "net_spin_μB": 2, "structure": "One Mo lies in the sheet's middle plane, in a hollow, with 2 Mo at 2.59 Å, 1 Pd at 2.62 Å and 6 Te at 2.69 (×2), 2.77 (×2) and 2.83 (×2) Å. One Pd lies 1.33 Å sideways from a site of Mo, with 6 Te at 2.56 (×2), 2.68 (×2) and 3.24 (×2) Å and 3 Mo at 2.62, 2.77 and 2.81 Å. From it, that site's other neighbours are 2 Te at 3.96 Å.", "largest_moments_μB": ["Mo 0.54", "Mo 0.49", "Mo 0.44", "Mo 0.39", "Mo 0.20", "Mo 0.19", "Mo -0.11"], "Bader_charges_e": ["Mo +0.66", "Pd -0.42"], "one_electron_levels_in_the_gap_eV": {"HSE06": ["0.85: up, empty, 68% on Mo, 29% on Te", "0.92: up, empty, 47% on Te, 40% on Mo, 13% on Pd", "1.17: up, empty, 65% on Mo, 31% on Te", "1.46: up, empty, 77% on Mo, 22% on Te", "1.52: up, empty, 54% on Mo, 42% on Te", "0.82: down, empty, 66% on Mo, 29% on Te, 5% on Pd", "0.90: down, empty, 69% on Mo, 29% on Te", "0.94: down, empty, 47% on Te, 40% on Mo, 13% on Pd", "1.10: down, empty, 71% on Mo, 27% on Te", "1.52 (×2): down, empty, 66% on Mo, 31% on Te"], "r²SCAN+rVV10 with spin–orbit coupling": ["0.31: empty", "0.43 (×3): empty", "0.49: empty", "0.64: empty", "0.78: empty", "0.98 (×3): empty", "1.01: empty"]}, "charge_correction_eV": 2.59, "nearest_atoms": ["Mo -1.37 0.33 0.00", "Pd 1.25 0.17 0.00", "Te 2.01 -1.63 1.65", "Te 2.01 -1.63 -1.65", "Mo -3.71 -0.78 0.00", "Mo -1.60 2.92 0.00", "Te 0.13 1.77 -1.83", "Te 0.13 1.77 1.84", "Te -1.78 -1.63 -1.78", "Te -1.78 -1.63 1.79", "Mo 1.88 2.87 0.00", "Mo 3.95 -0.61 0.00", "Te -3.33 1.47 1.70", "Te -3.33 1.47 -1.70", "Te 3.63 1.55 1.72", "Te 3.63 1.55 -1.72", "Mo -1.76 -3.68 0.00", "Mo 1.97 -3.77 0.00"], "next_states_found": [{"higher_by_eV": {"HSE06": 0.01}, "net_spin_μB": 0, "structure": "One Mo lies in the sheet's middle plane, in a hollow, with 2 Mo at 2.59 Å, 1 Pd at 2.62 Å and 6 Te at 2.69 (×2), 2.77 (×2) and 2.83 (×2) Å. One Pd lies 1.33 Å sideways from a site of Mo, with 6 Te at 2.56 (×2), 2.68 (×2) and 3.24 (×2) Å and 3 Mo at 2.62, 2.76 and 2.81 Å. From it, that site's other neighbours are 2 Te at 3.96 Å. Its moments are opposed (a broken-symmetry state), so this isn't a true gap between multiplets."}, {"higher_by_eV": {"HSE06": 0.33}, "net_spin_μB": 0, "structure": "One Mo lies in the sheet's middle plane, in a hollow, with 2 Mo at 2.60 Å, 1 Pd at 2.66 Å and 6 Te at 2.69 (×2), 2.76 (×2) and 2.84 (×2) Å. One Pd lies in the sheet's middle plane, in a hollow, with 6 Te at 2.57 (×2), 2.69 (×2) and 3.10 (×2) Å and 3 Mo at 2.66, 2.74 and 2.77 Å. A site of Mo is empty, and around it Te–Te is 3.22, 3.59, 3.65, 3.70 (×2), 3.90 (×2) and 3.92 (×2) Å, against 3.51 and 3.57 Å in the perfect sheet."}]}, {"charge": 1, "method": "HSE06", "net_spin_μB": 1, "structure": "One Mo lies in the sheet's middle plane, in a hollow, with 2 Mo at 2.59 Å, 1 Pd at 2.60 Å and 6 Te at 2.69 (×2), 2.77 (×2) and 2.83 (×2) Å. One Pd lies 1.27 Å sideways from a site of Mo, with 4 Te at 2.54 (×2) and 2.66 (×2) Å and 3 Mo at 2.60 and 2.79 (×2) Å. From it, that site's other neighbours are 2 Te at 3.93 Å.", "largest_moments_μB": ["Mo 0.54", "Mo 0.44", "Mo 0.37", "Mo -0.30", "Mo 0.20", "Mo -0.10", "Mo -0.10"], "Bader_charges_e": ["Mo +0.67", "Pd -0.42"], "one_electron_levels_in_the_gap_eV": {"HSE06": ["0.23: up, filled, 65% on Mo, 29% on Te, 6% on Pd", "0.95: up, empty, 70% on Mo, 27% on Te", "1.03: up, empty, 45% on Te, 42% on Mo, 13% on Pd", "1.33: up, empty, 68% on Mo, 30% on Te", "1.52: up, empty, 78% on Mo, 20% on Te", "0.25: down, filled, 65% on Mo, 30% on Te, 5% on Pd", "0.97: down, empty, 70% on Mo, 28% on Te", "1.03: down, empty, 44% on Te, 43% on Mo, 13% on Pd", "1.11: down, empty, 70% on Mo, 27% on Te", "1.53: down, empty, 79% on Mo, 19% on Te"], "r²SCAN+rVV10 with spin–orbit coupling": ["0.15 (×2): filled", "0.46: empty", "0.51 (×2): empty", "0.58: empty", "0.68: empty", "0.93: empty", "1.01 (×2): empty"]}, "charge_correction_eV": 0.67, "nearest_atoms": ["Mo -1.36 0.34 0.00", "Pd 1.23 0.15 0.00", "Te 2.02 -1.60 1.67", "Te 2.02 -1.60 -1.67", "Mo -3.70 -0.77 0.00", "Mo -1.58 2.92 0.00", "Te 0.16 1.76 1.83", "Te 0.16 1.76 -1.83", "Te -1.78 -1.62 1.79", "Te -1.78 -1.62 -1.79", "Mo 1.93 2.85 0.00", "Mo 3.93 -0.56 0.00", "Te -3.32 1.48 1.70", "Te -3.32 1.48 -1.70", "Te 3.68 1.58 1.73", "Te 3.68 1.58 -1.73", "Mo -1.73 -3.66 0.00", "Mo 1.98 -3.73 0.00"], "next_states_found": [{"higher_by_eV": {"HSE06": 0.1}, "net_spin_μB": 3, "structure": "One Mo lies in the sheet's middle plane, in a hollow, with 2 Mo at 2.58 and 2.60 Å, 1 Pd at 2.67 Å and 6 Te at 2.69 (×2), 2.73 (×2) and 2.82 (×2) Å. One Pd lies 1.36 Å sideways from a site of Mo, with 6 Te at 2.61 (×2), 2.67 (×2) and 3.19 (×2) Å and 3 Mo at 2.67 and 2.75 (×2) Å. From it, that site's other neighbours are 2 Te at 3.97 Å."}]}, {"charge": 0, "method": "HSE06", "net_spin_μB": 0, "structure": "One Mo lies in the sheet's middle plane, in a hollow, with 2 Mo at 2.59 Å, 1 Pd at 2.60 Å and 6 Te at 2.68 (×2), 2.77 (×2) and 2.83 (×2) Å. One Pd lies 1.30 Å sideways from a site of Mo, with 6 Te at 2.54 (×2), 2.66 (×2) and 3.29 (×2) Å and 3 Mo at 2.60, 2.77 and 2.79 Å. From it, that site's other neighbours are 2 Te at 3.93 Å.", "largest_moments_μB": ["Mo -0.75", "Mo 0.73", "Mo -0.32", "Mo 0.27", "Mo 0.06", "Mo 0.06", "Mo -0.06"], "Bader_charges_e": ["Mo +0.67", "Pd -0.43"], "one_electron_levels_in_the_gap_eV": {"HSE06": ["0.20: up, filled, 69% on Mo, 31% on Te", "0.30: up, filled, 65% on Mo, 29% on Te, 6% on Pd", "1.11 (×2): up, empty, 56% on Mo, 36% on Te, 7% on Pd", "1.55: up, empty, 78% on Mo, 20% on Te", "0.18: down, filled, 68% on Mo, 31% on Te", "0.28: down, filled, 65% on Mo, 29% on Te, 7% on Pd", "1.06: down, empty, 69% on Mo, 28% on Te", "1.11: down, empty, 45% on Te, 43% on Mo, 12% on Pd", "1.54: down, empty, 77% on Mo, 21% on Te"], "r²SCAN+rVV10 with spin–orbit coupling": ["0.88 (×4): empty"]}, "nearest_atoms": ["Mo -1.36 0.33 0.00", "Pd 1.23 0.17 0.00", "Te 1.99 -1.61 1.64", "Te 1.99 -1.61 -1.65", "Mo -1.59 2.91 0.00", "Mo -3.70 -0.78 0.00", "Te 0.15 1.77 -1.82", "Te 0.15 1.77 1.82", "Te -1.77 -1.63 1.78", "Te -1.77 -1.63 -1.78", "Mo 1.93 2.85 0.00", "Mo 3.92 -0.58 0.00", "Te -3.32 1.46 1.69", "Te -3.32 1.46 -1.69", "Te 3.67 1.56 -1.73", "Te 3.67 1.56 1.73", "Mo -1.78 -3.68 0.00", "Mo 2.00 -3.77 0.00"], "next_states_found": [{"higher_by_eV": {"HSE06": 0.03}, "net_spin_μB": 0, "structure": "One Pd lies 0.80 Å from the sheet's middle plane, in a hollow, with 3 Mo at 2.47 Å and 6 Te at 2.56 (×3) and 3.17 (×3) Å. The sheet bends by 0.2 Å across the cell."}, {"higher_by_eV": {"HSE06": 0.13}, "net_spin_μB": 2, "structure": "One Mo lies in the sheet's middle plane, in a hollow, with 2 Mo at 2.58 and 2.60 Å, 1 Pd at 2.68 Å and 6 Te at 2.68 (×2), 2.73 (×2) and 2.83 (×2) Å. One Pd lies 1.38 Å sideways from a site of Mo, with 6 Te at 2.61 (×2), 2.66 (×2) and 3.16 (×2) Å and 3 Mo at 2.68, 2.73 and 2.75 Å. From it, that site's other neighbours are 2 Te at 3.98 Å. Its moments are opposed (a broken-symmetry state), so this isn't a true gap between multiplets."}]}, {"charge": -1, "method": "HSE06", "net_spin_μB": 1, "structure": "One Mo lies in the sheet's middle plane, in a hollow, with 2 Mo at 2.58 and 2.61 Å, 1 Pd at 2.65 Å and 6 Te at 2.68 (×2), 2.74 (×2) and 2.82 (×2) Å. One Pd lies 1.34 Å sideways from a site of Mo, with 6 Te at 2.58 (×2), 2.64 (×2) and 3.24 (×2) Å and 3 Mo at 2.65, 2.74 and 2.77 Å. From it, that site's other neighbours are 2 Te at 3.94 Å.", "largest_moments_μB": ["Mo -0.75", "Mo 0.74", "Mo 0.41", "Mo -0.28", "Mo 0.27", "Mo 0.18", "Te 0.13"], "Bader_charges_e": ["Mo +0.65", "Pd -0.41"], "one_electron_levels_in_the_gap_eV": {"HSE06": ["0.24: up, filled, 69% on Mo, 31% on Te", "0.42: up, filled, 65% on Mo, 29% on Te, 6% on Pd", "0.58: up, filled, 47% on Mo, 42% on Te, 10% on Pd", "1.22: up, empty, 69% on Mo, 29% on Te", "0.26: down, filled, 68% on Mo, 31% on Te", "0.41: down, filled, 64% on Mo, 28% on Te, 8% on Pd", "1.22: down, empty, 70% on Mo, 28% on Te", "1.39: down, empty, 46% on Te, 40% on Mo, 14% on Pd"], "r²SCAN+rVV10 with spin–orbit coupling": ["0.20: filled", "0.25: filled", "0.34: filled", "0.39: filled", "0.46: filled", "0.81 (×2): empty", "0.86: empty"]}, "charge_correction_eV": 0.62, "nearest_atoms": ["Mo -1.38 0.35 0.00", "Pd 1.27 0.16 0.00", "Mo -1.62 2.91 0.00", "Te 2.00 -1.63 1.72", "Te 2.00 -1.63 -1.72", "Mo -3.73 -0.79 0.00", "Te 0.15 1.73 1.80", "Te 0.15 1.73 -1.80", "Te -1.77 -1.62 1.79", "Te -1.77 -1.62 -1.79", "Mo 3.90 -0.62 0.00", "Mo 1.92 2.86 0.00", "Te -3.35 1.44 1.68", "Te -3.35 1.44 -1.68", "Te 3.65 1.53 1.72", "Te 3.65 1.53 -1.72", "Mo -1.79 -3.67 0.00", "Mo 1.99 -3.74 0.00"], "next_states_found": [{"higher_by_eV": {"HSE06": 0.1}, "net_spin_μB": 3, "structure": "One Mo lies in the sheet's middle plane, in a hollow, with 2 Mo at 2.58 and 2.61 Å, 1 Pd at 2.65 Å and 6 Te at 2.68 (×2), 2.74 (×2) and 2.82 (×2) Å. One Pd lies 1.29 Å sideways from a site of Mo, with 6 Te at 2.58 (×2), 2.64 (×2) and 3.29 (×2) Å and 3 Mo at 2.65, 2.76 and 2.81 Å. From it, that site's other neighbours are 2 Te at 3.93 Å. Its moments are opposed (a broken-symmetry state), so this isn't a true gap between multiplets."}, {"higher_by_eV": {"HSE06": 0.1}, "net_spin_μB": 1, "structure": "One Mo lies in the sheet's middle plane, in a hollow, with 2 Mo at 2.58 and 2.61 Å, 1 Pd at 2.65 Å and 6 Te at 2.68 (×2), 2.74 (×2) and 2.82 (×2) Å. One Pd lies 1.30 Å sideways from a site of Mo, with 6 Te at 2.58 (×2), 2.64 (×2) and 3.29 (×2) Å and 3 Mo at 2.65, 2.76 and 2.81 Å. From it, that site's other neighbours are 2 Te at 3.93 Å. Its moments are opposed (a broken-symmetry state), so this isn't a true gap between multiplets."}]}, {"charge": -2, "method": "HSE06", "net_spin_μB": 2, "structure": "One Mo lies in the sheet's middle plane, in a hollow, with 2 Mo at 2.59 and 2.62 Å, 1 Pd at 2.66 Å and 6 Te at 2.69 (×2), 2.73 (×2) and 2.80 (×2) Å. One Pd lies 1.34 Å sideways from a site of Mo, with 6 Te at 2.59 (×2), 2.64 (×2) and 3.23 (×2) Å and 3 Mo at 2.66, 2.74 and 2.79 Å. From it, that site's other neighbours are 2 Te at 3.94 Å.", "largest_moments_μB": ["Mo 0.72", "Mo -0.64", "Mo 0.61", "Mo 0.46", "Mo 0.46", "Mo 0.22", "Pd 0.18"], "Bader_charges_e": ["Mo +0.64", "Pd -0.40"], "one_electron_levels_in_the_gap_eV": {"HSE06": ["0.27: up, filled, 69% on Mo, 30% on Te", "0.43: up, filled, 64% on Mo, 29% on Te, 7% on Pd", "0.68 (×2): up, filled, 57% on Mo, 36% on Te, 6% on Pd", "1.46: up, empty, 75% on Mo, 22% on Te", "0.30: down, filled, 69% on Mo, 31% on Te", "0.53: down, filled, 65% on Mo, 28% on Te, 6% on Pd", "1.47 (×2): down, empty, 54% on Mo, 38% on Te, 8% on Pd"], "r²SCAN+rVV10 with spin–orbit coupling": ["0.25: filled", "0.31: filled", "0.40 (×2): filled", "0.53: filled", "0.61: filled", "0.93: empty", "1.01: empty"]}, "charge_correction_eV": 2.55, "nearest_atoms": ["Mo -1.38 0.36 0.00", "Pd 1.27 0.16 0.00", "Te 1.99 -1.63 1.72", "Te 1.99 -1.63 -1.72", "Mo -1.64 2.93 0.00", "Mo -3.74 -0.77 0.00", "Te 0.14 1.75 1.78", "Te 0.14 1.75 -1.78", "Te -1.77 -1.65 -1.75", "Te -1.77 -1.65 1.75", "Mo 3.90 -0.62 0.00", "Mo 1.94 2.86 0.00", "Te -3.33 1.43 1.70", "Te -3.33 1.43 -1.70", "Te 3.64 1.52 1.72", "Te 3.64 1.52 -1.72", "Mo -1.80 -3.73 0.00", "Mo 2.00 -3.74 0.00"], "next_states_found": [{"higher_by_eV": {"HSE06": 0.03}, "net_spin_μB": 0, "structure": "One Mo lies in the sheet's middle plane, in a hollow, with 2 Mo at 2.59 and 2.62 Å, 1 Pd at 2.66 Å and 6 Te at 2.69 (×2), 2.73 (×2) and 2.80 (×2) Å. One Pd lies 1.35 Å sideways from a site of Mo, with 6 Te at 2.59 (×2), 2.65 (×2) and 3.22 (×2) Å and 3 Mo at 2.66, 2.74 and 2.78 Å. From it, that site's other neighbours are 2 Te at 3.95 Å. Its moments are opposed (a broken-symmetry state), so this isn't a true gap between multiplets."}, {"higher_by_eV": {"HSE06": 0.16}, "net_spin_μB": 4, "structure": "One Mo lies in the sheet's middle plane, in a hollow, with 2 Mo at 2.59 and 2.62 Å, 1 Pd at 2.67 Å and 6 Te at 2.68 (×2), 2.73 (×2) and 2.80 (×2) Å. One Pd lies 1.32 Å sideways from a site of Mo, with 6 Te at 2.59 (×2), 2.64 (×2) and 3.25 (×2) Å and 3 Mo at 2.67, 2.75 and 2.80 Å. From it, that site's other neighbours are 2 Te at 3.95 Å."}]}], "lowest_neutral_shapes_of_the_search": [{"method": "r²SCAN+rVV10, roughly, in the small cell", "above_the_lowest_eV": 0.0, "net_spin_μB": 0, "structure": "One Pd lies 0.70 Å from the sheet's middle plane, in a hollow, with 3 Mo at 2.44 and 2.47 (×2) Å and 6 Te at 2.56 (×2), 2.58, 3.14 (×2) and 3.18 Å."}, {"method": "r²SCAN+rVV10, roughly, in the small cell", "above_the_lowest_eV": 0.06, "net_spin_μB": 2, "structure": "One Mo lies in the sheet's middle plane, in a hollow, with 2 Mo at 2.59 and 2.61 Å, 1 Pd at 2.64 Å and 6 Te at 2.70 (×2), 2.75 (×2) and 2.83 (×2) Å. One Pd lies 1.30 Å sideways from a site of Mo, with 6 Te at 2.61 (×2), 2.67 (×2) and 3.25 (×2) Å and 3 Mo at 2.64, 2.76 and 2.78 Å. From it, that site's other neighbours are 2 Te at 3.93 Å."}, {"method": "r²SCAN+rVV10, roughly, in the small cell", "above_the_lowest_eV": 0.45, "net_spin_μB": 0, "structure": "One Mo lies 0.21 Å from the sheet's middle plane, in a hollow, with 1 Pd at 2.58 Å, 2 Mo at 2.60 Å and 6 Te at 2.70 (×2), 2.76 (×2), 2.84 and 2.87 Å. One Pd lies 0.57 Å along the normal and 0.75 Å sideways from a site of Mo, with 4 Te at 2.54, 2.62 and 2.75 (×2) Å and 3 Mo at 2.58 and 2.96 (×2) Å. From it, that site's other neighbours are 2 Te at 3.75 Å."}], "the_same_neutral_atoms_as_another_defect": {"lower_by_eV": {"HSE06": 0.84, "r²SCAN+rVV10": 0.45}, "method": "HSE06", "net_spin_μB": 0, "structure": "One Pd lies 1.34 Å beyond the sheet's outer plane of atoms, in line with a site of Mo along the normal, with 3 Te at 2.56 Å and 1 Mo at 3.02 Å."}, "run_times": ["r²SCAN+rVV10 single point in our DFT code (36 atoms): 14 s on 4 vCPUs (AMD EPYC).", "r²SCAN+rVV10 rough relaxations of the search, up to eight in turn, in our DFT code, 25 runs (37 atoms): 56 to 1,160 s each on 4 vCPUs (AMD EPYC 9755).", "relaxations with a learned potential, and not DFT (37 atoms): 3 s on one shared H100.", "relaxations with the learned potential PET-MAD, and not DFT (37 atoms): 139 s on 16 vCPUs (AMD EPYC).", "r²SCAN+rVV10 single point in our DFT code, 7 runs (108 to 109 atoms): 43 to 293 s each on 16 vCPUs (AMD EPYC, AMD EPYC 9755, Intel Xeon 6975P-C).", "r²SCAN+rVV10 relaxation in our DFT code, 18 runs (109 atoms): 134 to 611 s each on 16 vCPUs (AMD EPYC 9755, Intel Xeon 6975P-C).", "HSE06 single point in our DFT code (108 atoms): 14 s on one H100.", "HSE06 relaxation in our DFT code, 23 runs (109 atoms): 14 to 65 s each on one H100.", "r²SCAN+rVV10 search for a lower electronic state in our DFT code, 8 runs (109 atoms): 648 to 5,321 s each on 16 vCPUs (AMD EPYC 9755, Intel Xeon 6975P-C, Intel Xeon Platinum 8488C).", "HSE06 search for a lower electronic state in our DFT code, 7 runs (109 atoms): 52 to 68 s each on one H100.", "screened hybrid single point in our DFT code (108 atoms): 31 s on one H200.", "screened hybrid single point with a search for a lower electronic state in our DFT code, 5 runs (109 atoms): 135 to 192 s each on one H100.", "rev-vdW-DF2 single point in our DFT code (108 atoms): 26 s on 16 vCPUs (AMD EPYC).", "rev-vdW-DF2 relaxation with a search for a lower electronic state in our DFT code, 5 runs (109 atoms): 110 to 732 s each on 16 vCPUs (AMD EPYC 9755, Intel Xeon 6975P-C, Intel Xeon Platinum 8124M, Intel Xeon Platinum 8488C).", "r²SCAN+rVV10 spin–orbit single point in our DFT code (108 atoms): 15 s on one H200.", "r²SCAN+rVV10 spin–orbit single point with a search for a lower electronic state in our DFT code, 5 runs (109 atoms): 26 to 79 s each on one H100."]}